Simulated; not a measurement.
{"formula": "PSeCl", "space_group": "C2/m", "property": "band gap", "method": {"name": "HSE06, without phonons or spin–orbit coupling, but for the values that name the coupling", "program": "dft", "known_error": "In our tests on 150 semiconductors to which it gave 1 to 4 eV, HSE06 missed the measured gap by 0.3 eV on average, and was up to about 1 eV too narrow in ionic ones."}, "notes": ["HSE06's band edges were sought on its k-mesh, at points where the ground state's bands lie at or near their edges, and where its own levels pointed to a narrower gap. So a place that symmetry doesn't fix is usually taken from those bands, and is only rough.", "Coordinates of k are in the reciprocal axes of the conventional cell."], "caution": "The crystal's structure or ground state is in some doubt; see the notes after the results.", "structure": {"cell": {"a": 18.337, "b": 3.333, "c": 5.221, "beta": 97.32}, "sites": [["P", "4i", 0.0893, 0, 0.0447], ["Se", "4i", 0.4043, 0, 0.2544], ["Cl", "4i", 0.1945, 0, 0.2443]], "relaxed_in": "r²SCAN+rVV10", "starting_structure": "a calculated one from the Alexandria database"}, "values": {"band_gap_eV": 2.64, "gap_type": "indirect", "valence_top_at": "near k = (0.77, 0.02, −0.38)", "conduction_bottom_at": "zone-boundary point k = (0, 0, 0.5)", "least_direct_gap_eV": 2.72, "least_direct_gap_at": "near k = (0.81, 0, −0.47)", "band_gap_with_spin_orbit_eV": 2.63}, "ground_state": {"method": "r²SCAN+rVV10", "program": "dft", "energy_above_hull_meV_per_atom": 54, "band_gap_eV": 2.03, "magnetic_order": "none"}, "notes_on_the_results": {"notes": ["The gap with spin–orbit coupling is HSE06's, less the 0.01 eV that the coupling takes from the gap in r²SCAN on this structure.", "The remaining notes are on the crystal's structure and ground state.", "The crystal's relaxation began in space group P-1 with 6 atoms in the primitive cell, and ended within 0.03 Å of the higher symmetry of space group C2/m.", "Started from a learned potential's guess instead, DFT relaxes the crystal into another form, with space group P2_1/m and 25.53 Å³ per atom, which is 17 meV per atom lower, and which the energy above the hull doesn't count."]}, "run_times": {"this_property": ["HSE06 single point with band energies (6 atoms, 56 k-points, bands at 9 k-points): 14 s on 16 vCPUs (Intel Xeon).", "r²SCAN single point, 2 runs (6 atoms): 15 s (56 k-points) and 46 s (264 k-points) on 4 vCPUs (Intel Xeon).", "r²SCAN single point with band energies, 3 runs (6 atoms, 56 k-points): from 19 s (bands at 30 k-points) to 35 s (bands at 209 k-points) on 4 vCPUs (Intel Xeon), summing to 81 s.", "r²SCAN+SOC single point with band energies (6 atoms, 56 k-points, with a search for the band edges over many further k-points): 10 s on 16 vCPUs (Intel Xeon).", "Together these used 16 vCPU-minutes.", "Of these, the runs added for a study of the band edges with spin–orbit coupling (methods run: r²SCAN, r²SCAN+SOC) used 12 vCPU-minutes.", "A calculation may also rest on runs that weren't added for it."]}}